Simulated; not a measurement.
{"formula": "Ta2CoRh", "space_group": "P4/mmm", "property": "optical response and colour of a metal", "method": {"name": "r²SCAN", "program": "dft", "known_error": "In our tests on 21 metals, its reflectance near 633 nm missed the measured one by 4 percentage points in the median, but by 19 to 28 in copper, TiN and AuAl₂, and in an earlier test by 38 in VN."}, "notes": ["The spectrum is that of independent particles, without local fields or spin–orbit coupling. The free electrons' damping isn't calculated, but taken as 0.1 eV. The transitions between bands are smeared by 0.1 eV, and their lifetimes, which would smooth peaks and dips, are left out.", "A reflectance is a flat surface's at normal incidence, and the colour is that of its mirror reflection in daylight. They and ε are means over polarisations. The film is free-standing and has that mean ε, and the sunlight is AM1.5G. The sphere is far smaller than the wavelength, and a value for a range is a mean over photon energy.", "These are the figures of the magnetic order that is given, and can change much with that order. The plasma energy and colour can be far off if the moments are false.", "The lowest plasmon is taken as the first energy at which ε₁ rises through zero with an ε₂ under 2, or under 5 if that zero is sharp. The strongest peak of energy loss can lie far higher. Over 8 eV ε₁ often grazes zero, so the plasmon can be many eV wide, and another zero could have counted. Its energy hasn't been tested against measurement.", "The remaining notes are on the crystal's structure and ground state.", "r²SCAN puts the magnetic metals Cr, Fe and Co too low in energy beside many of their compounds, so one that has been made can seem unstable, most of all where that element is among its competing phases.", "r²SCAN can give a metal moments that are too large, or that the real one lacks, and can choose the wrong order."], "values": {"unscreened_plasma_energy_of_free_electrons_eV": 5.14, "least_unscreened_plasma_energy_over_polarisations_eV": 3.67, "polarisation_of_plasmon_and_onset": "across c", "lowest_plasmon_eV": 9.94, "interband_onset_eV": null, "reflectance_percent": {"450 nm": 52, "550 nm": 54, "633 nm": 58, "650 nm": 59}, "permittivity_at_633_nm": {"ε1": -1.7, "ε2": 23}, "interband_ε2": {"0.5 eV": 63, "0.75 eV": 44, "1 eV": 37, "1.25 eV": 33, "1.5 eV": 27, "2 eV": 22, "3 eV": 18, "5 eV": 14}, "plasmonic_quality_−ε1/ε2_at_633_nm": 0.07, "colour_CIELAB": {"L*": 79, "a*": 1, "b*": 2, "C*": 2}, "sunlight_absorbed_by_an_opaque_piece_percent": 39, "daylight_through_a_10_nm_film_percent": 20, "width_of_hyperbolic_range_eV": 0.0, "absorption_of_a_small_sphere_in_water_um2_per_um3": {"400 to 700 nm": 12, "700 to 1350 nm": 4.6}, "mean_interband_ε2_from_800_to_2500_nm": 39}, "structure": {"cell": {"a": 2.893, "c": 7.175}, "sites": [["Ta", "2g", 0, 0, 0.2367], ["Co", "1c", 0.5, 0.5, 0], ["Rh", "1d", 0.5, 0.5, 0.5]], "relaxed_in": "r²SCAN", "starting_structure": "a calculated one from the Alexandria database"}, "ground_state": {"method": "r²SCAN", "program": "dft", "energy_above_hull_meV_per_atom": 69, "magnetic_order": "antiferromagnetic"}, "notes_on_the_results": {"notes": ["The free electrons' plasma energy is 5.14 eV (5.7 across c and 3.7 along c). The plasmon is given for light polarised across c, where the crystal conducts best. That polarisation's ε₁ first rises through zero at 1.59 eV, but with an ε₂ of 24 that is too damped to count as a plasmon. The lowest zero that is sharp, or has little loss, is the plasmon at 9.94 eV.", "For light polarised across c, the ε₂ of the transitions between bands is already over 1 at 0.3 eV, the lowest energy that is looked at, so no onset is given. A clear window, in which it stays under 1 just above the plasmon, is looked for only where the plasmon lies under 5 eV.", "At 633 nm, by axis, ε is 0.92 + 24i across c and −7.0 + 23i along c. Depending on the polarisation, it reflects 56% across c and 62% along c, a contrast of 7 points by the unrounded values.", "The absorption of a small sphere of it in water has no strong, clear peak between 0.5 and 5 eV, but rises to 39 μm² per μm³ by 5 eV. The sphere's plasmon needs ε₁ near −3.5 and a small ε₂.", "From 3.08 eV to 5.04 eV, ε₁ is negative for one polarisation and positive for another, and that is the widest of several such stretches. But to count as hyperbolic it has to be larger in size than ε₂ in both, and no such range is 0.05 eV wide. Within that stretch it comes nearest at 3.76 eV, where ε is −2.9 + 16i across c and 3.3 + 13i along c."]}, "run_times": {"this_property": ["r²SCAN single point with independent-particle optics (8 atoms, 720 k-points, 180-point k-mesh for the optics, 142 bands, k·p interpolation between the k-points, spin-polarised): 3.5 min on 4 vCPUs (Intel Xeon)."]}}